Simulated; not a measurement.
{"formula": "LaCrTiO6", "space_group": "P-31c", "property": "magnetocrystalline anisotropy and orbital moments", "method": {"name": "r²SCAN with spin–orbit coupling, by second variation with a local stand-in for r²SCAN's exchange–correlation kernel in the spins' response", "program": "dft", "known_error": "On insulators with first-row d³ or high-spin d⁵ ions in our tests, it missed the measured anisotropy by up to 0.35 meV per magnetic atom."}, "notes": ["The finest k-mesh has 2,048 points, with 130 empty bands and a smearing of 0.1 eV.", "The remaining notes are on the crystal's structure and ground state.", "r²SCAN+U can choose the wrong magnetic order, or give one to a crystal that really has none."], "caution": "Some of these results are doubtful; see the notes after them.", "structure": {"cell": {"a": 5.046, "c": 10.311}, "sites": [["La", "2b", 0, 0, 0], ["Cr", "2c", "1/3", "2/3", 0.25], ["Ti", "2d", "2/3", "1/3", 0.25], ["O", "12i", 0.0126, 0.3864, 0.1468]], "relaxed_in": "r²SCAN+U (U = 1 eV on Cr and 1.4 eV on Ti)", "starting_structure": "a calculated one from the Open Quantum Materials Database"}, "values": {"anisotropy_constant_MJ_per_m3": null}, "ground_state": {"method": "r²SCAN+U", "program": "dft", "energy_above_hull_meV_per_atom": 115, "magnetic_order": "ferromagnetic"}, "notes_on_the_results": {"notes": ["None of the figures below is given as a value, since r²SCAN loses the gap that the crystal has in its ground state.", "Spin–orbit coupling is added to the collinear state by second variation. In r²SCAN the spin moments within atomic spheres are Cr 1.07, Ti 0.03, O −0.05 μB. This calculation leaves out the U, so its moments and gap differ from the ground state's. The net spin moment gives μ₀M = 0.10 T.", "The spins come out lying in the plane at right angles to c. Along c they cost 0.046 meV per magnetic atom more, so K = −0.065 MJ/m³, to within about 0.017 from the k-points and their smearing.", "Orbital moments within atomic spheres, in second variation, with the spins along c and then along [1 −1 0], and positive where parallel to the atom's spin: Cr −0.047 and −0.047 μB.", "The remaining notes are on the crystal's structure and ground state.", "In our tests on oxides of tetravalent or pentavalent Cr, so narrow a gap in r²SCAN with a U was typically a quarter of HSE06's. So it may be several times too narrow, though the only one that we could set against measurement was too wide."]}, "run_times": {"this_property": ["r²SCAN single point with force-theorem magnetic anisotropy (18 atoms, 75 k-points, spin-polarised): 60 s on 4 vCPUs (AMD EPYC).", "r²SCAN single point with force-theorem magnetic anisotropy, 2 runs (18 atoms, 256 k-points, spin-polarised): 45 s and 2.0 min (2,048-point k-mesh for the non-self-consistent bands) on 16 vCPUs (AMD EPYC).", "pymatgen, Ewald sums of magnetic dipoles: 1 s on 4 vCPUs (AMD EPYC).", "Together these used 48 vCPU-minutes."]}}